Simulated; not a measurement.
{"formula": "BaSrMgAg", "space_group": "Amm2", "property": "electric field gradients and quadrupole couplings", "method": {"name": "r²SCAN", "program": "dft", "known_error": "In our tests on 74 crystals, none a known magnet or with a U, 83 quadrupole couplings lay typically 10% from the measured ones, but small ones can be far off, and in four salts with nearly degenerate d orbitals Fe's Mössbauer splittings were mostly 1.6 to 3 times too large."}, "notes": ["The gradients are for atoms at rest. Vzz is the tensor's principal value of largest size. A coupling is the size of eQVzz/h, for the isotope's tabulated quadrupole moment Q (Stone, IAEA, INDC(NDS)-0833, 2021).", "The gradients are those of the magnetic state, whose order, uneven filling of the orbitals or slight distortion can give a site a gradient or an asymmetry that the structure's symmetry forbids. Where it makes a site's atoms differ, the largest is given. An NQR line leaves out the hyperfine field of that order, which would split it."], "caution": "Some of these results are doubtful; see the notes after them.", "structure": {"cell": {"a": 4.868, "b": 4.825, "c": 13.087}, "sites": [["Ba", "2a", 0, 0, 0], ["Sr", "2b", 0.5, 0, 0.2844], ["Mg", "2a", 0, 0, 0.7077], ["Ag", "2b", 0.5, 0, 0.5938]], "relaxed_in": "r²SCAN", "starting_structure": "a calculated one from the Alexandria database"}, "values": {"sites": {"Ba": {"Vzz_1e21_V_per_m2": -1.16, "asymmetry": 0.25, "isotope": "137Ba", "quadrupole_coupling_size_MHz": 6.61, "highest_NQR_line_MHz": 3.34}, "Sr": {"Vzz_1e21_V_per_m2": 2.46, "asymmetry": 0.64, "isotope": "87Sr", "quadrupole_coupling_size_MHz": 18.1, "highest_NQR_line_MHz": 2.92}, "Mg": {"Vzz_1e21_V_per_m2": -0.81, "asymmetry": 0.56, "Vzz_axis": "along a", "isotope": "25Mg", "quadrupole_coupling_size_MHz": 3.91, "highest_NQR_line_MHz": 1.11}, "Ag": {"Vzz_1e21_V_per_m2": 5.65, "asymmetry": 0.23}}}, "ground_state": {"method": "r²SCAN", "program": "dft", "energy_above_hull_meV_per_atom": 51, "magnetic_order": "ferromagnetic", "kind_of_order_is_decided_in_this_method": false}, "notes_on_the_results": {"notes": ["At Ba, Sr and Ag, a coarser mesh of k-points may change the gradient by up to a quarter, or by 0.04 × 10²¹ V/m² where it is small.", "The remaining notes are on the crystal's structure and ground state.", "The magnetic order is undecided, since no order with opposed spins was tried. DFT often gives a metal weak moments that the real one lacks, so this one's may not be real."]}, "run_times": {"this_property": ["r²SCAN single point with electric field gradients, 2 runs (4 atoms, spin-polarised): 1.8 min (2,646 k-points) and 4.0 min (6,912 k-points) on 16 vCPUs (AMD EPYC)."]}}